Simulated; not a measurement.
{"formula": "Rb2AgTaS4", "space_group": "Fddd", "property": "Seebeck coefficient against doping and temperature", "of": {"carriers": "electrons"}, "method": {"name": "Boltzmann equation at a constant relaxation time, on HSE06's bands with spin–orbit coupling, as our own script fitted them to its levels and r²SCAN's", "program": "The DFT code and BoltzTraP2 26.3.1", "known_error": "In our only tests with gaps over 1 eV in r²SCAN, on three oxides and TiCoSb, whose gaps reach 2.2 eV, it fell short of all 14 measured coefficients, typically by a third. Our checks add no k-points between the lines that a note describes, so a value can occasionally be off by several times what they show, above all where many bands cross near an edge, as in a supercell."}, "notes": ["Each mass is that of one parabolic band with as many electrons and the same conductivity or Seebeck coefficient.", "The values without an axis are for grains of all orientations side by side.", "While one sign of carrier conducts, the coefficient depends on how the relaxation time changes with energy, and not on its length. The second set of values has scattering in proportion to the density of states, which in doped crystals missed measurements by more, nearly always falling short, and sometimes had the wrong sign.", "The highest power factor is sought among the dopings of 10¹⁷ to 10²¹ per cm³ that give the coefficient the carriers' own sign, and leave the Fermi level within 0.5 eV of the gap.", "Doping only moves the Fermi level in the static crystal's bands, which is crude at 10²¹ per cm³. Phonon drag and polarons are left out, and whether the crystal can be so doped or so heated isn't calculated.", "The remaining notes are on the crystal's structure and ground state.", "r²SCAN+rVV10 puts Cu's and Ag's filled d levels too high, so such a compound's gap is typically 0.6 to 1.1 eV too narrow, and can close."], "values": {"net_doping_per_cm3": [1e+18, 1e+19, 1e+20, 1e+21], "seebeck_coefficient_microvolt_per_K": {"300 K": [-706, -508, -311, -120], "600 K": [-756, -558, -359, -158], "900 K": [-783, -585, -386, -186]}, "seebeck_coefficient_with_scattering_by_density_of_states_microvolt_per_K": {"300 K": [-639, -442, -252, -100], "600 K": [-732, -534, -337, -146], "900 K": [-771, -573, -375, -178]}, "seebeck_coefficient_by_axis_microvolt_per_K": {"a": {"300 K": [-721, -523, -325, -126], "600 K": [-760, -562, -362, -159], "900 K": [-783, -585, -386, -184]}, "b": {"300 K": [-695, -497, -302, -126], "600 K": [-768, -570, -372, -177], "900 K": [-803, -605, -406, -209]}, "c": {"300 K": [-678, -480, -283, -93], "600 K": [-733, -535, -336, -136], "900 K": [-762, -564, -365, -165]}}, "conductivity_over_relaxation_time_1e18_per_ohm_m_s": {"300 K": [0.0091, 0.09, 0.89, 7.6], "600 K": [0.0063, 0.063, 0.62, 5.5], "900 K": [0.0047, 0.047, 0.47, 4.2]}, "conductivity_over_relaxation_time_by_axis_1e18_per_ohm_m_s": {"a": {"300 K": [0.016, 0.16, 1.6, 15], "600 K": [0.012, 0.12, 1.2, 10], "900 K": [0.009, 0.09, 0.89, 8.0]}, "b": {"300 K": [0.0046, 0.046, 0.45, 3.6], "600 K": [0.0033, 0.033, 0.32, 2.9], "900 K": [0.0027, 0.027, 0.26, 2.5]}, "c": {"300 K": [0.0067, 0.067, 0.64, 4.6], "600 K": [0.0038, 0.038, 0.37, 3.0], "900 K": [0.0026, 0.026, 0.25, 2.2]}}, "fermi_level_above_the_conduction_band_bottom_eV": {"300 K": [-0.15, -0.09, -0.03, 0.05], "600 K": [-0.36, -0.24, -0.12, 0.02], "900 K": [-0.58, -0.4, -0.22, -0.03]}, "conductivity_mass_in_electron_masses": {"300 K": [3.1, 3.1, 3.2, 3.7], "600 K": [4.5, 4.5, 4.5, 5.1], "900 K": [5.9, 6.0, 6.0, 6.7]}, "seebeck_mass_in_electron_masses": {"300 K": [5.2, 5.2, 5.2, 4.5], "600 K": [3.8, 3.8, 3.8, 3.3], "900 K": [3.1, 3.1, 3.1, 2.8]}, "highest_power_factor_over_relaxation_time_1e10_W_per_m_K2_s": {"300 K": 13, "600 K": 14, "900 K": 15}, "doping_at_that_power_factor_per_cm3": {"300 K": 5e+20, "600 K": 7e+20, "900 K": 9e+20}, "seebeck_coefficient_at_that_power_factor_microvolt_per_K": {"300 K": -180, "600 K": -195, "900 K": -196}, "gap_of_these_bands_eV": 3.48}, "structure": {"origin_choice": 2, "cell": {"a": 5.923, "b": 13.451, "c": 23.282}, "sites": [["Rb", "16g", 0.125, 0.125, 0.4443], ["Ag", "8a", 0.125, 0.125, 0.125], ["Ta", "8b", 0.125, 0.125, 0.625], ["S", "32h", 0.09, 0.274, 0.9322]], "relaxed_in": "r²SCAN+rVV10", "starting_structure": "a measured one from the Crystallography Open Database"}, "ground_state": {"method": "r²SCAN+rVV10", "program": "dft", "energy_above_hull_meV_per_atom": 0, "magnetic_order": "none"}, "notes_on_the_results": {"notes": ["The bands are r²SCAN's, corrected by a fit to HSE06's own levels at 36 k-points. Near the edges the fit misses a point that is left out of it by about 3 meV, on average.", "The bands have a gap of 3.48 eV, against a gap of 2.81 eV in r²SCAN with spin–orbit coupling.", "Within 0.3 eV of their bottom, the conduction bands have minima at a point near k = (0.46, 0.01, 0.01) (2 valleys), at Γ (one valley, 0.02 eV higher), at the zone-boundary point k = (0, 0, 1) (one valley, 0.06 eV higher), at a point near k = (0.31, 0, 0) (2 valleys, 0.17 eV higher) and further off at other points. Here k is in the reciprocal axes of the conventional cell. Valleys with a barrier of under 15 meV between them count as one. Where two bands cross, the interpolation can make the crossing look like a valley.", "The sums count the calculated bands' states within 1.2 eV of the band edges, with BoltzTraP2's limit on the Fermi function's argument (fd._FD_XMAX) set to 60. For the second set, our script finds the mean squared velocity at each energy in bins of 0.005 meV, on up to eight randomly shifted k-meshes.", "BoltzTraP2 interpolated the bands from 482 k-points that symmetry leaves distinct, and misses further points near the edges by about 1 meV. The crystal's lattice planes lie up to 11.6 Å apart, so each k-point near a band edge was put on a line of 16 across the zone, at right angles to those planes. As a check, the sums were repeated with lines of half as many, and with a Fourier series that is smoother from one line to the next, each time with other random shifts. That changes the given tables of Seebeck coefficients and conductivities by 2% or less, with a coefficient's size taken as at least 86 μV/K and at most 500."]}, "run_times": {"this_property": ["r²SCAN single point, 2 runs (16 atoms): 15 s (20 k-points) and 28 s (120 k-points) on 4 vCPUs (AMD EPYC).", "r²SCAN single point with band energies, 3 runs (16 atoms, 20 k-points): from 8 s (bands at 46 k-points) to 14 s (bands at 36 k-points) on 16 vCPUs, summing to 33 s.", "r²SCAN+SOC single point with band energies, 6 runs (16 atoms, 20 k-points): from 10 s (bands at 4 k-points) to 60 s (bands at 51 k-points) on 16 vCPUs (AMD EPYC), summing to 2.7 min.", "Gaussian-process model of a hybrid's correction to the bands, 3 runs: 1 to 2 s each on 4 vCPUs (AMD EPYC), summing to 4 s.", "HSE06+SOC single point with band energies, 3 runs (16 atoms, 12 k-points, light settings): from 85 s (bands at 9 k-points) to 1.9 min (bands at 12 k-points) on 32 vCPUs (AMD EPYC), summing to 4.9 min.", "r²SCAN+SOC single point with band energies, 4 runs (16 atoms, 20 k-points): from 68 s (bands at 94 k-points) to 2.7 min (bands at 95 k-points) on 16 vCPUs (Intel Xeon), summing to 8.3 min.", "BoltzTraP2, band interpolation and Boltzmann transport, 3 runs (16 atoms, 18 bands): from 13 s (267 irreducible k-points) to 25 s (482 irreducible k-points) on 4 vCPUs (Intel Xeon), summing to 61 s.", "BoltzTraP2, band interpolation and search for valleys (16 atoms, 18 bands, 110 irreducible k-points): 4 s on 4 vCPUs (Intel Xeon).", "Together these used 5.8 vCPU-hours."]}}